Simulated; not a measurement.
{"fragment": "SiH2I", "formula": "SiH2I", "covered_by": "iPr-amd*, 2 in the cell, or 1.3 a nm²", "abbreviations": {"iPr-amd": "N,N'-diisopropylacetamidinate, C8H17N2"}, "face": "NiSi(111)", "about": "Part of a network of reactions for the thermal atomic layer deposition of NiSi on itself. The slab was cut from the crystal at rev-vdW-DF2's lattice (a = 5.156, b = 3.364, c = 5.600 Å), and is 8.2 Å thick, with its lowest 57% of atoms held and Ni and Si outermost. In rev-vdW-DF2 it had the lowest surface energy, by only 1 to 3%, of 39 endings of 9 low-index faces that aren't polar, each in its smallest cell, at chemical potentials midway between those of the film's equilibria with its two neighbouring solids. In rev-vdW-DF2's tests of this slab with Cl, CO and an adatom, a finer k-mesh than the energies' moved an energy of adsorption by up to 0.01 eV (0.8%), a wider cell (where the site was the same) by 0.009 eV (0.7%), and more held layers by 0.03 eV (2.3%), where the percentages are of those energies' mean size.", "method": "Plane-wave PAW DFT in our DFT code. rev-vdW-DF2 made the structures and vibrations, from starts that learned potentials proposed, and r²SCAN+rVV10, optB88-vdW and RPBE are single points on those structures. optB88-vdW is close kin to rev-vdW-DF2, so their agreement shows little. RPBE has no dispersion, so it binds large fragments too weakly, to the slab and to each other. A star marks what is adsorbed. Energies are electronic, with no zero-point energy unless they say so. PET-MAD ran with D3 dispersion. The slab is Ni56Si64, with its lowest 68 atoms held, in a cell of 1.54 nm² by 27.5 Å, with a dipole correction. Its k-mesh is 2×2 shifted for structures and 3×3 shifted for energies, which are extrapolated from a Gaussian smearing of 0.2 eV. Each energy had a search for lower electronic states. rev-vdW-DF2's also tested for a magnet, and the other methods have spin only where it found one. In a bond or a structure the slab's atoms are marked (s) and the layer's (l), and z is from the slab's highest atom under the layer alone. Atoms count as bonded within 1.22 times the sum of their covalent radii plus 0.1 Å, and hollows of different stacking aren't told apart. Wavenumbers are with the slab held still, so by the reduced mass the stretch of a bond to one of its atoms is too low, by up to about half where that atom is much the lighter. The layer is held still too, so the stretch of a heavy atom's bond to one of its light atoms can be several times too low. The layer's copies are spectators, and whatever the equation names is added to them. Every structure has that same count, which stay whole on the slab but are arranged anew, and its energy is taken against the layer alone, as its own search arranged it, which needn't be the lowest way. What is added can squeeze the spectators into the rest of a small cell, which can cost more than on a wide face at this coverage. Only a metal atom that is added, bare or in a complex, may bond to spectators, and not if one of its ligands is their like. Any other bond to one counts as another species, and so as another step. Whether such a layer would form, or last at a process's temperature, isn't tested here.", "the_layer_alone_in_rev-vdW-DF2": {"copies_by_their_bonds": {"N to 1 Ni; N to 1 Si": 2}}, "known_errors": ["Against 9 binding energies of H, O and small molecules on Ru, Rh and Ir, derived from measurements, the mean absolute error was 0.33 eV (29% of the mean size) in rev-vdW-DF2, 0.49 (43%) in r²SCAN+rVV10, 0.33 (29%) in optB88-vdW and 0.29 (25%) in RPBE. In rev-vdW-DF2, all of them were too strong. RPBE's error is mostly that of NH₃ and two alkanes, which it binds too weakly or not at all. In rev-vdW-DF2, 7 differences between them of over 0.2 eV (0.61 on average) were 25% off, and 100% had the right sign. So rev-vdW-DF2 missed our pass mark (0.2 eV and 25%, with differences under 50% off and 85% right in sign). Trends between faces are barely tested. No measured case had a halogen, a precursor or a large ligand, or was on Mo or a compound.", "That check is of clean faces. Among spectators only two values were checked, water's binding among O on Ru and CO's barrier to burning among O on Rh (with 0.44 of a layer, against the measured 0.5), and the mean absolute error was 0.18 eV (20% of the mean size) in rev-vdW-DF2, 0.33 (37%) in r²SCAN+rVV10, 0.18 (21%) in optB88-vdW and 0.27 (30%) in RPBE. These are too few for a pass.", "A lower arrangement may exist. A fragment that is no step's reactant has seldom had such a start.", "Of 161 random states and tops on covered faces, a search twice as long from another seed found one lower by over 0.1 eV for 29 (18%), by 1.12 eV at most, and only a higher one for 25. It found one for 1 of the 2 that had none.", "In 14 random cases with no spin in the narrower cells, VASP's r²SCAN+rVV10 gave the saddles' heights over their two ends within 0.008 eV of this program's on average (1.0% of their mean size), and 0.04 eV at worst."], "search": "The learned potential PET-MAD relaxed 64 starts, and then 32 changes to the lowest. Some were set aside, as it broke up (6 starts); a spectator broke up (2 starts). Another learned potential relaxed the lowest again. DFT relaxed 4 of the proposed structures.", "reaction": "SiH4(g) + HI(g) → SiH2I* + 1.5 H2(g)", "its_energy_eV": {"covered": {"rev-vdW-DF2": -1.62, "r²SCAN+rVV10": -1.82, "optB88-vdW": -1.72, "RPBE": -0.57, "range": "1.25 eV, 87% of their mean size (0.20 eV without RPBE)", "signs": "agree"}, "clean": {"rev-vdW-DF2": -1.83, "r²SCAN+rVV10": -1.95, "optB88-vdW": -1.88, "RPBE": -1.16}}, "rise_from_the_clean_face_eV": {"rev-vdW-DF2": 0.21, "r²SCAN+rVV10": 0.13, "optB88-vdW": 0.16, "RPBE": 0.59, "range": "0.46 eV, 169% of their mean size (0.08 eV without RPBE)", "signs": "agree"}, "in_rev-vdW-DF2": {"bonded": "Si to 1 Si", "bonded_on_the_clean_face": "Si to 1 Si", "bonds_to_the_slab_Å": {"Si1–Si(s)": [2.33]}, "own_bonds_Å": {"Si1–H2": 1.49, "Si1–H3": 1.49, "Si1–I4": 2.51}, "bader_charge_e": -0.23, "bader_charges_e": {"Si1": 1.59, "H2": -0.64, "H3": -0.64, "I4": -0.54}, "work_function_eV": {"the_layer_alone": 3.34, "with_it": 3.61}, "wavenumbers_cm-1": "18 27 54 127 272 338 395 601 691 884 2150 2214", "to_the_nearest_spectators_Å": ["H3–H(l) 2.01", "I4–H(l) 3.37"], "structure_Å": "Si1 0.00 0.00 2.16; H2 -0.46 -1.17 2.97; H3 -1.07 1.03 2.23; I4 1.96 0.92 3.44; Si(s) 0.54 -0.33 -0.08; H(l) -2.61 2.31 2.08; H(l) 3.60 3.87 3.49"}, "notes": ["Some of the clean face's values are from a cell of another width."], "run_times": ["a search for a fragment's layers with the learned potential PET-MAD (228 atoms): 4,192 s on 16 vCPUs (AMD EPYC).", "anneals by molecular dynamics, and relaxations with a learned potential, and not DFT (174 atoms): 88 s on one shared H100.", "relaxations with a learned potential, and not DFT, 2 runs (174 to 178 atoms): 2 to 3 s each on one shared H100.", "rev-vdW-DF2 relaxation of a slab in our DFT code, 8 runs (174 to 178 atoms): 250 to 653 s each on 16 vCPUs (AMD EPYC, Intel Xeon).", "rev-vdW-DF2 single point on a slab in our DFT code, with a search for lower electronic states, 4 runs (174 to 178 atoms): 90 to 1,047 s each on 16 vCPUs (AMD EPYC, Intel Xeon).", "a search for a fragment's poses with the learned potential PET-MAD (124 atoms): 361 s on 16 vCPUs (Intel Xeon).", "a search for a fragment's poses among spectators with the learned potential PET-MAD (178 atoms): 1,538 s on 16 vCPUs (Intel Xeon).", "r²SCAN+rVV10 single point on a slab in our DFT code, with a search for lower electronic states, 2 runs (174 to 178 atoms): 482 to 541 s each on 16 vCPUs (AMD EPYC, Intel Xeon).", "optB88-vdW single point on a slab in our DFT code, with a search for lower electronic states, 2 runs (174 to 178 atoms): 127 to 154 s each on 16 vCPUs (AMD EPYC).", "RPBE single point on a slab in our DFT code, with a search for lower electronic states, 2 runs (174 to 178 atoms): 67 to 115 s each on 16 vCPUs (AMD EPYC).", "rev-vdW-DF2 force constants of an adsorbate by finite differences in our DFT code (178 atoms): 646 s on 16 vCPUs (AMD EPYC)."]}